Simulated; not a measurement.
{"series": "A free film of a compound in the phase polar orthorhombic (Pca2₁) with (110) faces, 8 layers of cations thick, at its crystal's own lattice, with 3 × (O replaced by NH) on each face of the cell", "what_changes": "the compound", "about": "These values are gathered from the members' own records, and the series may have further members that aren't given here. A pair of members is compared in the methods that have both. The methods disagree on it if two put it in opposite orders, each by more than any stated margin, and it's otherwise too close to tell if one is within that margin. Signs are counted likewise. A percentage is null where the mean size is within the margin. Agreement between methods doesn't show that they're right.", "quantities": [{"quantity": "the mean surface energy of its two faces, against free NH3 and H2O at 0 K, in J/m²", "methods_and_checks": ["Single points, in VASP unless another code is named, on r²SCAN+rVV10 structures that the learned potential PET-MAD searched, at 0 K with static nuclei. One-shot HSE06 is HSE06's energy and levels on r²SCAN+rVV10's orbitals, without self-consistency. It hasn't been checked against measurements. A search with twice the effort, from another seed, found a lower form, by over 0.02 J/m², in 3 of 34 films with an ending or moved ions that keep their phase. The largest gain was 0.09 J/m², or 8% of their mean surface energy. The records give the forms so found, but a film with no such start may have missed as much."], "members": [{"member": "HfO2", "r²SCAN+rVV10": 3.366, "r²SCAN": 3.144, "PBEsol": 2.855, "LDA": 3.099, "one-shot HSE06": 2.866, "HSE06": 2.856}, {"member": "ZrO2", "r²SCAN+rVV10": 3.17, "r²SCAN": 2.968, "PBEsol": 2.721, "LDA": 2.961, "one-shot HSE06": 2.746, "HSE06": 2.745}, {"member": "Hf0.5Zr0.5O2", "r²SCAN+rVV10": 3.265, "r²SCAN": 3.052, "PBEsol": 2.786, "LDA": 3.03, "one-shot HSE06": 2.804, "HSE06": 2.8}], "agreement": {"margin": 0.02, "all methods": {"on_each_member's_sign": {"agree": 3, "disagree": 0}, "on_each_pair's_order": {"agree": 3, "disagree": 0}}, "r²SCAN against r²SCAN+rVV10": {"on_each_member's_sign": {"agree": 3, "disagree": 0}, "on_each_pair's_order": {"agree": 3, "disagree": 0}, "mean_difference": -0.212, "mean_absolute_difference_as_percent_of_the_mean_size": 6.5, "mean_absolute_difference_in_changes_between_members_as_percent_of_their_mean_size": 10.2}, "PBEsol against r²SCAN+rVV10": {"on_each_member's_sign": {"agree": 3, "disagree": 0}, "on_each_pair's_order": {"agree": 3, "disagree": 0}, "mean_difference": -0.48, "mean_absolute_difference_as_percent_of_the_mean_size": 14.7, "mean_absolute_difference_in_changes_between_members_as_percent_of_their_mean_size": 31.6}, "LDA against r²SCAN+rVV10": {"on_each_member's_sign": {"agree": 3, "disagree": 0}, "on_each_pair's_order": {"agree": 3, "disagree": 0}, "mean_difference": -0.237, "mean_absolute_difference_as_percent_of_the_mean_size": 7.3, "mean_absolute_difference_in_changes_between_members_as_percent_of_their_mean_size": 29.6}, "one-shot HSE06 against r²SCAN+rVV10": {"on_each_member's_sign": {"agree": 3, "disagree": 0}, "on_each_pair's_order": {"agree": 3, "disagree": 0}, "mean_difference": -0.462, "mean_absolute_difference_as_percent_of_the_mean_size": 14.1, "mean_absolute_difference_in_changes_between_members_as_percent_of_their_mean_size": 38.8}, "HSE06 against r²SCAN+rVV10": {"on_each_member's_sign": {"agree": 3, "disagree": 0}, "on_each_pair's_order": {"agree": 3, "disagree": 0}, "mean_difference": -0.467, "mean_absolute_difference_as_percent_of_the_mean_size": 14.3, "mean_absolute_difference_in_changes_between_members_as_percent_of_their_mean_size": 43.4}}}, {"quantity": "the film's energy over the compound's usual crystal, against free NH3 and H2O at 0 K, in meV per cation", "methods_and_checks": ["Single points, in VASP unless another code is named, on r²SCAN+rVV10 structures that the learned potential PET-MAD searched, at 0 K with static nuclei. One-shot HSE06 is HSE06's energy and levels on r²SCAN+rVV10's orbitals, without self-consistency. It hasn't been checked against measurements. A search with twice the effort, from another seed, found a lower form, by over 0.02 J/m², in 3 of 34 films with an ending or moved ions that keep their phase. The largest gain was 0.09 J/m², or 8% of their mean surface energy. The records give the forms so found, but a film with no such start may have missed as much."], "members": [{"member": "HfO2", "r²SCAN+rVV10": 1003.1, "r²SCAN": 956.5, "PBEsol": 872.8, "LDA": 930.7, "one-shot HSE06": 887.7, "HSE06": 885.5}, {"member": "ZrO2", "r²SCAN+rVV10": 953.9, "r²SCAN": 910.7, "PBEsol": 841.4, "LDA": 898.8, "one-shot HSE06": 858.6, "HSE06": 858.7}, {"member": "Hf0.5Zr0.5O2", "r²SCAN+rVV10": 977.1, "r²SCAN": 932.0, "PBEsol": 856.1, "LDA": 914.2, "one-shot HSE06": 872.1, "HSE06": 871.3}], "agreement": {"margin": 3.0, "all methods": {"on_each_member's_sign": {"agree": 3, "disagree": 0}, "on_each_pair's_order": {"agree": 3, "disagree": 0}}, "r²SCAN against r²SCAN+rVV10": {"on_each_member's_sign": {"agree": 3, "disagree": 0}, "on_each_pair's_order": {"agree": 3, "disagree": 0}, "mean_difference": -45.0, "mean_absolute_difference_as_percent_of_the_mean_size": 4.6, "mean_absolute_difference_in_changes_between_members_as_percent_of_their_mean_size": 6.9}, "PBEsol against r²SCAN+rVV10": {"on_each_member's_sign": {"agree": 3, "disagree": 0}, "on_each_pair's_order": {"agree": 3, "disagree": 0}, "mean_difference": -121.0, "mean_absolute_difference_as_percent_of_the_mean_size": 12.4, "mean_absolute_difference_in_changes_between_members_as_percent_of_their_mean_size": 36.2}, "LDA against r²SCAN+rVV10": {"on_each_member's_sign": {"agree": 3, "disagree": 0}, "on_each_pair's_order": {"agree": 3, "disagree": 0}, "mean_difference": -63.5, "mean_absolute_difference_as_percent_of_the_mean_size": 6.5, "mean_absolute_difference_in_changes_between_members_as_percent_of_their_mean_size": 35.2}, "one-shot HSE06 against r²SCAN+rVV10": {"on_each_member's_sign": {"agree": 3, "disagree": 0}, "on_each_pair's_order": {"agree": 3, "disagree": 0}, "mean_difference": -105.0, "mean_absolute_difference_as_percent_of_the_mean_size": 10.8, "mean_absolute_difference_in_changes_between_members_as_percent_of_their_mean_size": 40.9}, "HSE06 against r²SCAN+rVV10": {"on_each_member's_sign": {"agree": 3, "disagree": 0}, "on_each_pair's_order": {"agree": 3, "disagree": 0}, "mean_difference": -106.0, "mean_absolute_difference_as_percent_of_the_mean_size": 10.9, "mean_absolute_difference_in_changes_between_members_as_percent_of_their_mean_size": 45.5}}}, {"quantity": "the film's gap, in eV", "methods_and_checks": ["Single points, in VASP unless another code is named, on r²SCAN+rVV10 structures that the learned potential PET-MAD searched, at 0 K with static nuclei. One-shot HSE06 is HSE06's energy and levels on r²SCAN+rVV10's orbitals, without self-consistency. The crystals' ionisation energies in HSE06, one-shot or self-consistent, against 9 from photoemission on oxides and GaN: 7% off on average (our mark is 10%), and 3 are too large in size; the changes between them are 71% off (mark 50%), and 24 of 27 go the right way. This missed our marks. A search with twice the effort, from another seed, found a lower form, by over 0.02 J/m², in 3 of 34 films with an ending or moved ions that keep their phase. The largest gain was 0.09 J/m², or 8% of their mean surface energy. The records give the forms so found, but a film with no such start may have missed as much. With hydrogen on the faces, the levels depend on which of several nearly tied arrangements is lowest. In 33 of our first 94 watered films with several forms, those within 0.1 eV of each other differed by over 0.5 eV in the vacuum's step, and by up to 1.9 eV, or 30% of an ionisation energy. One-shot gaps are wider than self-consistent ones by 10% in TiO2, 32% in CeO2, and within 5% of them in our other compounds that had both."], "members": [{"member": "HfO2", "r²SCAN+rVV10": 3.5, "one-shot HSE06": 4.24, "HSE06": 4.12}, {"member": "ZrO2", "r²SCAN+rVV10": 3.59, "one-shot HSE06": 4.45, "HSE06": 4.26}, {"member": "Hf0.5Zr0.5O2", "r²SCAN+rVV10": 3.53, "one-shot HSE06": 4.31, "HSE06": 4.17}], "agreement": {"margin": 0.05, "all methods": {"on_each_member's_sign": {"agree": 3, "disagree": 0}, "on_each_pair's_order": {"agree": 2, "disagree": 0, "too_close_to_tell": 1}}, "one-shot HSE06 against r²SCAN+rVV10": {"on_each_member's_sign": {"agree": 3, "disagree": 0}, "on_each_pair's_order": {"agree": 2, "disagree": 0, "too_close_to_tell": 1}, "mean_difference": 0.793, "mean_absolute_difference_as_percent_of_the_mean_size": 22.4, "mean_absolute_difference_in_changes_between_members_as_percent_of_their_mean_size": 133.3}, "HSE06 against r²SCAN+rVV10": {"on_each_member's_sign": {"agree": 3, "disagree": 0}, "on_each_pair's_order": {"agree": 2, "disagree": 0, "too_close_to_tell": 1}, "mean_difference": 0.643, "mean_absolute_difference_as_percent_of_the_mean_size": 18.2, "mean_absolute_difference_in_changes_between_members_as_percent_of_their_mean_size": 55.6}}}, {"quantity": "the crystal's ionisation energy through the film's faces, as their mean, in eV", "methods_and_checks": ["Single points, in VASP unless another code is named, on r²SCAN+rVV10 structures that the learned potential PET-MAD searched, at 0 K with static nuclei. One-shot HSE06 is HSE06's energy and levels on r²SCAN+rVV10's orbitals, without self-consistency. The crystals' ionisation energies in HSE06, one-shot or self-consistent, against 9 from photoemission on oxides and GaN: 7% off on average (our mark is 10%), and 3 are too large in size; the changes between them are 71% off (mark 50%), and 24 of 27 go the right way. This missed our marks. A search with twice the effort, from another seed, found a lower form, by over 0.02 J/m², in 3 of 34 films with an ending or moved ions that keep their phase. The largest gain was 0.09 J/m², or 8% of their mean surface energy. The records give the forms so found, but a film with no such start may have missed as much. With hydrogen on the faces, the levels depend on which of several nearly tied arrangements is lowest. In 33 of our first 94 watered films with several forms, those within 0.1 eV of each other differed by over 0.5 eV in the vacuum's step, and by up to 1.9 eV, or 30% of an ionisation energy. One-shot gaps are wider than self-consistent ones by 10% in TiO2, 32% in CeO2, and within 5% of them in our other compounds that had both."], "members": [{"member": "HfO2", "r²SCAN+rVV10": 5.45, "one-shot HSE06": 6.2, "HSE06": 6.09}, {"member": "ZrO2", "r²SCAN+rVV10": 5.41, "one-shot HSE06": 6.16, "HSE06": 6.04}, {"member": "Hf0.5Zr0.5O2", "r²SCAN+rVV10": 5.42, "one-shot HSE06": 6.18, "HSE06": 6.06}], "agreement": {"margin": 0.05, "all methods": {"on_each_member's_sign": {"agree": 3, "disagree": 0}, "on_each_pair's_order": {"agree": 0, "disagree": 0, "too_close_to_tell": 3}}, "one-shot HSE06 against r²SCAN+rVV10": {"on_each_member's_sign": {"agree": 3, "disagree": 0}, "on_each_pair's_order": {"agree": 0, "disagree": 0, "too_close_to_tell": 3}, "mean_difference": 0.753, "mean_absolute_difference_as_percent_of_the_mean_size": 13.9, "mean_absolute_difference_in_changes_between_members_as_percent_of_their_mean_size": null}, "HSE06 against r²SCAN+rVV10": {"on_each_member's_sign": {"agree": 3, "disagree": 0}, "on_each_pair's_order": {"agree": 0, "disagree": 0, "too_close_to_tell": 3}, "mean_difference": 0.637, "mean_absolute_difference_as_percent_of_the_mean_size": 11.7, "mean_absolute_difference_in_changes_between_members_as_percent_of_their_mean_size": null}}}, {"quantity": "the energy of the change from the bare film, against free NH3 and H2O at 0 K, in eV for each (O replaced by NH)", "methods_and_checks": ["Single points, in VASP unless another code is named, on r²SCAN+rVV10 structures that the learned potential PET-MAD searched, at 0 K with static nuclei. One-shot HSE06 is HSE06's energy and levels on r²SCAN+rVV10's orbitals, without self-consistency. It hasn't been checked against measurements. A search with twice the effort, from another seed, found a lower form, by over 0.02 J/m², in 3 of 34 films with an ending or moved ions that keep their phase. The largest gain was 0.09 J/m², or 8% of their mean surface energy. The records give the forms so found, but a film with no such start may have missed as much."], "members": [{"member": "HfO2", "r²SCAN+rVV10": 0.981, "r²SCAN": 1.003, "PBEsol": 0.89, "LDA": 0.931, "one-shot HSE06": 0.906, "HSE06": 0.904}, {"member": "ZrO2", "r²SCAN+rVV10": 0.993, "r²SCAN": 1.016, "PBEsol": 0.924, "LDA": 0.958, "one-shot HSE06": 0.939, "HSE06": 0.94}, {"member": "Hf0.5Zr0.5O2", "r²SCAN+rVV10": 0.997, "r²SCAN": 1.019, "PBEsol": 0.916, "LDA": 0.954, "one-shot HSE06": 0.928, "HSE06": 0.927}], "agreement": {"margin": 0.03, "all methods": {"on_each_member's_sign": {"agree": 3, "disagree": 0}, "on_each_pair's_order": {"agree": 0, "disagree": 0, "too_close_to_tell": 3}}, "r²SCAN against r²SCAN+rVV10": {"on_each_member's_sign": {"agree": 3, "disagree": 0}, "on_each_pair's_order": {"agree": 0, "disagree": 0, "too_close_to_tell": 3}, "mean_difference": 0.0223, "mean_absolute_difference_as_percent_of_the_mean_size": 2.3, "mean_absolute_difference_in_changes_between_members_as_percent_of_their_mean_size": null}, "PBEsol against r²SCAN+rVV10": {"on_each_member's_sign": {"agree": 3, "disagree": 0}, "on_each_pair's_order": {"agree": 0, "disagree": 0, "too_close_to_tell": 3}, "mean_difference": -0.0803, "mean_absolute_difference_as_percent_of_the_mean_size": 8.1, "mean_absolute_difference_in_changes_between_members_as_percent_of_their_mean_size": null}, "LDA against r²SCAN+rVV10": {"on_each_member's_sign": {"agree": 3, "disagree": 0}, "on_each_pair's_order": {"agree": 0, "disagree": 0, "too_close_to_tell": 3}, "mean_difference": -0.0427, "mean_absolute_difference_as_percent_of_the_mean_size": 4.3, "mean_absolute_difference_in_changes_between_members_as_percent_of_their_mean_size": null}, "one-shot HSE06 against r²SCAN+rVV10": {"on_each_member's_sign": {"agree": 3, "disagree": 0}, "on_each_pair's_order": {"agree": 0, "disagree": 0, "too_close_to_tell": 3}, "mean_difference": -0.066, "mean_absolute_difference_as_percent_of_the_mean_size": 6.7, "mean_absolute_difference_in_changes_between_members_as_percent_of_their_mean_size": null}, "HSE06 against r²SCAN+rVV10": {"on_each_member's_sign": {"agree": 3, "disagree": 0}, "on_each_pair's_order": {"agree": 0, "disagree": 0, "too_close_to_tell": 3}, "mean_difference": -0.0667, "mean_absolute_difference_as_percent_of_the_mean_size": 6.7, "mean_absolute_difference_in_changes_between_members_as_percent_of_their_mean_size": null}}}, {"quantity": "the mean surface stress, in N/m", "methods_and_checks": ["Single points, in VASP unless another code is named, on r²SCAN+rVV10 structures that the learned potential PET-MAD searched, at 0 K with static nuclei. One-shot HSE06 is HSE06's energy and levels on r²SCAN+rVV10's orbitals, without self-consistency. It hasn't been checked against measurements. A search with twice the effort, from another seed, found a lower form, by over 0.02 J/m², in 3 of 34 films with an ending or moved ions that keep their phase. The largest gain was 0.09 J/m², or 8% of their mean surface energy. The records give the forms so found, but a film with no such start may have missed as much."], "members": [{"member": "HfO2", "r²SCAN+rVV10": 1.4}, {"member": "ZrO2", "r²SCAN+rVV10": 1.29}, {"member": "Hf0.5Zr0.5O2", "r²SCAN+rVV10": 1.37}]}, {"quantity": "the polar shift in the film's middle, as a percentage of the crystal's", "methods_and_checks": ["Single points, in VASP unless another code is named, on r²SCAN+rVV10 structures that the learned potential PET-MAD searched, at 0 K with static nuclei. One-shot HSE06 is HSE06's energy and levels on r²SCAN+rVV10's orbitals, without self-consistency. It hasn't been checked against measurements. A search with twice the effort, from another seed, found a lower form, by over 0.02 J/m², in 3 of 34 films with an ending or moved ions that keep their phase. The largest gain was 0.09 J/m², or 8% of their mean surface energy. The records give the forms so found, but a film with no such start may have missed as much. With hydrogen on the faces, the levels depend on which of several nearly tied arrangements is lowest. In 33 of our first 94 watered films with several forms, those within 0.1 eV of each other differed by over 0.5 eV in the vacuum's step, and by up to 1.9 eV, or 30% of an ionisation energy."], "members": [{"member": "HfO2", "r²SCAN+rVV10": 81.0}, {"member": "ZrO2", "r²SCAN+rVV10": 76.0}, {"member": "Hf0.5Zr0.5O2", "r²SCAN+rVV10": 78.0}]}]}